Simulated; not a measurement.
{"material": "amorphous SiO₂/largely crystalline HfO₂ with an oxide layer of 75% Dy and 25% Lu", "family": "dipole layers between amorphous silica and largely crystalline hafnia", "design": {"dopant": "Dy", "codopant": "Lu", "share": 25}, "added_cations_1e14_per_cm2": {"Dy": 5.44, "Lu": 1.81}, "method": "Learned potentials made this structure. NEP89 quenched the two films, and PET-MAD relaxed them, and then, with every mass set to 25 u, melted the middle of the stack at 5000 K, held it at 3200 K for 4.5 ps, cooled it to 1400 K in 9 ps and then to 100 K, and relaxed it. r²SCAN in our DFT code at 500 eV (PAW, Γ point, dipole correction) then relaxed it for up to 12 steps, towards 0.12 eV/Å. Atoms tagged 0 stayed where the potentials put them, and those tagged 2 moved as one body. The undoped stacks' and crystalline oxides' values were calculated beforehand in our DFT code, with the same PAW files. A threshold shift is the vacuum step of a blank, which is the same stack with a layer of HfO₂, less this stack's. The learned potential is poor for open 4f shells, so it melted Y in place of Dy, and only the DFT relaxation tells the two apart. There Dy is trivalent, with its 4f electrons held in the core, so their levels are left out of the gap.", "check_against_measurements": "This method missed its check: for six elements, differences between mean shifts were 0.32 V off, where 0.25 was allowed and predicting no change gives 0.44. That supports a large change's direction, and not its size. The other quantities are unchecked. Measured with Dy alone, in other stacks: about −0.25 V from a 1 nm cap, of which an unknown share reached the interface (Van Elshocht et al., Journal of Vacuum Science and Technology B 27, 209, 2009). No measured shift was compared for Lu.", "limits": "There is no silicon channel, gate metal or fixed charge, and the layer was put at the interface by hand. The potentials have no explicit long-range electrostatics. PET-MAD's energies favour large dipoles more than r²SCAN's do, so it probably exaggerates differences between layers. The slab's free faces can set its gap. The melt's height is fixed by an assumed volume for each oxide, which the added thickness mostly repeats.", "note": "This is one small glass. Its step scatters from glass to glass by 0.6 to 1.2 V, depending on the layer, so only the mean of many is a prediction. A state's shares are as our DFT code divides it among the atoms, and another division would give other shares.", "caution": "Some of these results are doubtful; see the notes after them.", "zero_of_the_shifts": "The blank only adds HfO₂ to HfO₂, which should shift nothing, yet its vacuum step lies 0.26 ± 0.05 V from that of the stack with no layer, for an unknown cause. So the zero of these shifts is unsure by about that much, and those from the blank were mostly more negative than the measured ones.", "threshold_shift_of_all_cells_V": {"mean": -0.38, "standard_error": 0.07, "cells": 128, "mean_from_the_stack_with_no_layer": -0.116}, "r2SCAN": {"vacuum_step_hafnia_less_silica_eV": -0.802, "slab_gap_eV": 4.454, "highest_filled_state_shares": {"Si": 0.0, "O": 0.95, "Hf": 0.05, "Dy": 0.0, "Lu": 0.0}, "lowest_empty_state_shares": {"Si": 0.01, "O": 0.44, "Hf": 0.52, "Dy": 0.02, "Lu": 0.01}, "threshold_shift_V": -0.803, "largest_force_left_eV_per_angstrom": 0.077, "dopants": {"Dy": {"effective_coordination_number": 5.1, "oxygen_bond_angstrom": 2.274, "share_of_its_oxygens_on_Si": 0.55, "share_of_its_oxygens_on_Hf": 0.36}, "Lu": {"effective_coordination_number": 6.0, "oxygen_bond_angstrom": 2.245, "share_of_its_oxygens_on_Si": 0.36, "share_of_its_oxygens_on_Hf": 0.64}}, "Si_O_Si_bridges": 40, "oxygens_on_one_Si": 16, "O_O_bonds": 0}, "structure_from_the_learned_potentials": {"cell_angstrom": [10.5, 10.5, 29.0], "elements": "Si Si O O Si O O Si O Si Si Si O O O O Si Si O O O O Si O O O O O Si O Si O O O O O Si O Si O Si O O O O O O O O O Si O Si Si Si Si O Si O O O O O Si Si O O O O O O Si O Hf O Hf O O O O O O O O O Hf O Hf Hf O O O O O O Hf Hf O Hf Hf O O O O O O Hf Hf O Hf Hf Hf O O Hf O Hf O O Hf O Hf O O Hf Hf O Hf O O O O O O Hf O O O O Hf O Hf O O O Dy O O O O O O Lu O Dy Dy O Dy Dy O O Dy Lu O", "tags": "01100001000110100010110101011010010101101011100000010111000111101101010122212111112121121221121211112112222111212221222222221211222111221122111111111111111111111111", "positions_angstrom": [[4.136, 7.156, 6.206], [7.511, 0.119, 11.204], [8.68, 0.43, 12.266], [8.192, 3.64, 8.525], [0.783, 10.255, 5.858], [3.46, 0.611, 8.891], [5.888, 6.121, 8.425], [4.422, 6.168, 11.551], [10.328, 5.417, 7.803], [1.398, 2.364, 6.352], [1.23, 7.497, 5.778], [6.431, 5.302, 17.767], [5.676, 5.253, 11.962], [1.045, 3.868, 5.928], [2.577, 2.848, 9.968], [9.166, 0.664, 8.724], [3.33, 0.616, 7.283], [4.938, 7.411, 8.822], [6.394, 9.591, 15.462], [4.761, 0.127, 6.744], [8.609, 8.123, 15.859], [7.194, 6.618, 13.802], [5.347, 4.935, 7.403], [3.243, 0.726, 11.521], [4.253, 4.158, 8.312], [5.089, 5.827, 18.505], [7.31, 9.97, 6.96], [1.183, 6.8, 9.907], [8.837, 7.98, 10.473], [4.71, 5.647, 6.087], [8.179, 2.852, 9.985], [0.608, 2.029, 7.733], [0.932, 1.259, 5.223], [10.216, 8.474, 11.206], [3.703, 7.352, 7.765], [3.435, 5.168, 10.7], [5.804, 9.42, 7.028], [5.131, 3.152, 10.559], [8.576, 6.37, 12.981], [8.168, 1.87, 6.578], [10.462, 1.544, 9.142], [9.794, 10.191, 6.455], [4.725, 2.198, 18.452], [7.352, 1.444, 10.209], [1.214, 6.26, 12.445], [0.265, 6.257, 5.334], [1.03, 7.616, 7.407], [5.348, 8.243, 5.96], [2.071, 10.156, 6.877], [5.714, 8.797, 8.532], [7.937, 3.423, 6.951], [9.823, 2.646, 10.179], [8.584, 0.428, 7.202], [2.645, 1.213, 10.163], [3.865, 3.842, 9.856], [1.081, 7.502, 11.432], [6.418, 3.913, 6.774], [10.377, 4.962, 6.241], [2.784, 7.264, 5.35], [4.669, 7.414, 10.432], [8.286, 6.775, 11.401], [7.609, 3.809, 11.131], [3.924, 7.001, 12.808], [0.256, 6.779, 8.572], [6.105, 3.69, 11.777], [6.146, 10.31, 12.041], [2.973, 2.084, 6.654], [9.318, 7.448, 9.009], [0.846, 8.879, 5.007], [9.285, 4.952, 13.175], [8.918, 4.305, 5.996], [9.949, 8.217, 14.95], [3.61, 0.411, 23.929], [10.23, 7.408, 22.465], [6.096, 2.159, 22.165], [9.119, 5.716, 19.744], [6.094, 5.658, 22.172], [4.861, 7.57, 20.338], [1.189, 2.101, 18.849], [9.872, 3.879, 20.257], [7.616, 9.466, 18.466], [10.227, 7.406, 20.399], [0.845, 9.157, 22.173], [2.42, 0.22, 19.62], [0.842, 5.659, 22.178], [1.195, 0.236, 17.821], [5.037, 0.57, 20.408], [2.317, 2.16, 23.557], [6.165, 2.358, 16.854], [8.858, 3.908, 23.934], [8.819, 2.164, 21.969], [4.809, 1.705, 15.641], [9.867, 0.39, 20.279], [3.572, 2.166, 21.973], [7.484, 1.464, 15.725], [10.23, 3.909, 22.462], [3.041, 2.216, 19.788], [2.291, 4.163, 14.144], [9.674, 2.1, 19.271], [6.095, 2.161, 19.982], [6.095, 9.158, 22.17], [2.398, 7.173, 19.485], [10.176, 6.015, 18.144], [3.57, 9.157, 21.976], [3.608, 3.908, 23.931], [8.816, 5.658, 21.977], [2.316, 5.657, 23.562], [1.212, 7.151, 17.627], [10.166, 9.829, 14.77], [9.166, 8.992, 19.746], [2.316, 9.157, 23.56], [3.391, 8.978, 19.604], [8.858, 0.411, 23.924], [8.857, 7.408, 23.935], [7.565, 9.157, 23.558], [4.86, 9.267, 18.26], [10.233, 0.409, 22.456], [6.417, 3.907, 23.983], [3.567, 5.658, 21.975], [7.567, 2.16, 23.554], [3.607, 7.408, 23.93], [4.983, 0.409, 22.459], [6.42, 0.41, 23.983], [1.167, 3.907, 23.989], [3.622, 5.625, 19.854], [7.565, 5.657, 23.56], [2.468, 4.089, 19.773], [6.52, 7.619, 15.324], [1.17, 0.41, 23.983], [1.167, 7.411, 23.993], [6.417, 7.409, 23.986], [2.478, 5.972, 16.829], [2.411, 8.984, 17.671], [9.843, 1.12, 17.496], [4.979, 3.908, 22.458], [8.819, 9.155, 21.975], [4.015, 10.419, 14.002], [10.369, 9.086, 18.102], [0.845, 2.16, 22.17], [4.98, 7.406, 22.459], [2.222, 0.747, 16.22], [6.268, 7.952, 18.821], [7.564, 2.028, 18.674], [5.008, 3.8, 20.413], [7.855, 9.249, 10.355], [0.222, 10.43, 12.641], [7.514, 4.809, 18.837], [1.013, 1.87, 13.155], [4.512, 7.629, 15.413], [0.801, 7.521, 15.55], [6.21, 4.29, 16.554], [5.963, 2.767, 13.058], [8.496, 10.225, 16.522], [1.051, 0.743, 10.038], [4.025, 9.708, 16.131], [2.782, 1.966, 14.46], [9.582, 7.564, 13.524], [0.661, 4.075, 12.683], [4.091, 9.323, 12.15], [7.78, 7.373, 19.944], [6.843, 6.802, 17.185], [2.653, 6.281, 14.679], [6.136, 0.883, 14.012], [1.958, 8.769, 11.938]]}, "structure_after_r2SCAN": {"cell_angstrom": [10.5, 10.5, 29.0], "elements": "Si Si O O Si O O Si O Si Si Si O O O O Si Si O O O O Si O O O O O Si O Si O O O O O Si O Si O Si O O O O O O O O O Si O Si Si Si Si O Si O O O O O Si Si O O O O O O Si O Hf O Hf O O O O O O O O O Hf O Hf Hf O O O O O O Hf Hf O Hf Hf O O O O O O Hf Hf O Hf Hf Hf O O Hf O Hf O O Hf O Hf O O Hf Hf O Hf O O O O O O Hf O O O O Hf O Hf O O O Dy O O O O O O Lu O Dy Dy O Dy Dy O O Dy Lu O", "tags": "01100001000110100010110101011010010101101011100000010111000111101101010122212111112121121221121211112112222111212221222222221211222111221122111111111111111111111111", "positions_angstrom": [[4.136, 7.156, 6.206], [7.591, 0.131, 11.083], [8.746, 0.484, 12.157], [8.192, 3.64, 8.525], [0.783, 10.255, 5.858], [3.46, 0.611, 8.891], [5.888, 6.121, 8.425], [4.386, 6.209, 11.582], [10.328, 5.417, 7.803], [1.398, 2.364, 6.352], [1.23, 7.497, 5.778], [6.623, 5.554, 17.498], [5.674, 5.312, 11.926], [1.045, 3.868, 5.928], [2.562, 2.883, 9.911], [9.166, 0.664, 8.724], [3.33, 0.616, 7.283], [4.938, 7.411, 8.822], [6.706, 9.754, 15.197], [4.761, 0.127, 6.744], [8.897, 8.322, 15.675], [7.367, 6.66, 13.696], [5.347, 4.935, 7.403], [3.244, 0.82, 11.521], [4.253, 4.158, 8.312], [5.326, 6.233, 18.174], [7.31, 9.97, 6.96], [1.222, 6.842, 9.857], [8.916, 8.009, 10.428], [4.71, 5.647, 6.087], [8.174, 2.876, 9.988], [0.608, 2.029, 7.733], [0.932, 1.259, 5.223], [10.281, 8.56, 11.133], [3.703, 7.352, 7.765], [3.409, 5.171, 10.745], [5.804, 9.42, 7.028], [5.114, 3.18, 10.524], [8.763, 6.373, 12.922], [8.168, 1.87, 6.578], [10.446, 1.568, 9.134], [9.794, 10.191, 6.455], [4.981, 2.655, 18.063], [7.351, 1.461, 10.123], [1.336, 6.361, 12.336], [0.265, 6.257, 5.334], [1.03, 7.616, 7.407], [5.348, 8.243, 5.96], [2.071, 10.156, 6.877], [5.714, 8.797, 8.532], [7.937, 3.423, 6.951], [9.812, 2.663, 10.165], [8.584, 0.428, 7.202], [2.649, 1.263, 10.141], [3.842, 3.88, 9.847], [1.151, 7.599, 11.351], [6.418, 3.913, 6.774], [10.377, 4.962, 6.241], [2.784, 7.264, 5.35], [4.638, 7.415, 10.422], [8.45, 6.767, 11.348], [7.575, 3.764, 11.183], [3.962, 7.083, 12.841], [0.256, 6.779, 8.572], [6.042, 3.737, 11.757], [6.216, 10.33, 11.883], [2.973, 2.084, 6.654], [9.333, 7.47, 8.958], [0.846, 8.879, 5.007], [9.409, 4.933, 13.138], [8.918, 4.305, 5.996], [10.254, 8.294, 14.796], [3.766, 0.852, 23.532], [10.385, 7.849, 22.069], [6.252, 2.6, 21.769], [9.199, 6.081, 19.406], [6.249, 6.099, 21.776], [5.004, 7.95, 19.96], [1.394, 2.543, 18.432], [10.035, 4.293, 19.88], [7.812, 9.776, 18.076], [10.382, 7.814, 19.934], [1.0, 9.598, 21.776], [2.636, 0.711, 19.278], [0.998, 6.1, 21.782], [1.439, 0.656, 17.473], [5.221, 1.045, 20.022], [2.472, 2.6, 23.161], [6.472, 2.611, 16.508], [9.014, 4.348, 23.537], [8.975, 2.605, 21.573], [5.102, 1.679, 15.492], [10.04, 0.824, 19.878], [3.728, 2.607, 21.577], [7.78, 1.708, 15.35], [10.385, 4.35, 22.066], [3.286, 2.7, 19.425], [2.596, 4.37, 14.211], [9.907, 2.519, 18.839], [6.313, 2.634, 19.596], [6.25, 9.599, 21.774], [2.463, 7.762, 19.446], [10.237, 6.335, 17.788], [3.726, 9.598, 21.58], [3.763, 4.349, 23.535], [8.972, 6.098, 21.58], [2.471, 6.098, 23.166], [1.237, 7.626, 17.715], [10.506, 9.885, 14.496], [9.275, 9.426, 19.406], [2.471, 9.598, 23.164], [3.609, 9.471, 19.341], [9.014, 0.852, 23.527], [9.012, 7.849, 23.539], [7.72, 9.598, 23.162], [5.106, 9.659, 17.992], [10.388, 0.85, 22.06], [6.573, 4.348, 23.587], [3.723, 6.098, 21.579], [7.722, 2.6, 23.157], [3.762, 7.848, 23.534], [5.138, 0.85, 22.062], [6.575, 0.851, 23.587], [1.323, 4.348, 23.593], [3.624, 6.097, 19.284], [7.72, 6.098, 23.164], [2.57, 4.504, 19.533], [6.821, 7.792, 15.16], [1.325, 0.85, 23.587], [1.322, 7.851, 23.596], [6.572, 7.85, 23.589], [2.751, 6.348, 17.284], [2.606, 9.367, 17.438], [10.075, 1.466, 17.103], [5.134, 4.349, 22.062], [8.974, 9.596, 21.579], [4.255, 10.481, 13.815], [10.558, 9.479, 17.774], [1.0, 2.601, 21.774], [5.135, 7.847, 22.063], [2.497, 1.061, 15.884], [6.413, 8.232, 18.494], [7.762, 2.342, 18.253], [5.103, 4.189, 20.012], [7.909, 9.247, 10.272], [0.414, 10.641, 12.452], [7.597, 4.998, 18.652], [1.247, 2.069, 13.021], [4.817, 7.756, 15.427], [1.095, 7.638, 15.505], [6.396, 4.575, 16.254], [5.706, 2.842, 13.038], [8.781, 10.467, 16.198], [1.053, 0.78, 10.034], [4.258, 9.98, 15.95], [3.203, 2.128, 14.08], [9.817, 7.517, 13.458], [0.896, 4.267, 12.796], [4.177, 9.371, 12.038], [7.902, 7.775, 19.674], [7.227, 6.999, 16.984], [2.997, 6.418, 14.965], [6.396, 0.924, 13.804], [2.041, 8.888, 11.77]]}, "notes_on_the_results": {"known_limit": "Where our DFT code holds a lanthanide's 4f shell in the core, it uses pslibrary's PAW files with an added f projector. That projector was set by agreement with VASP, so a repeat in VASP isn't wholly independent. "}, "run_times": ["melt and quench of 2 cells with the learned potential PET-MAD, 64 runs (164 atoms): 1,991 to 6,834 s each on 4 vCPUs (AMD EPYC, Intel Xeon).", "r²SCAN relaxation in our DFT code, 128 runs (164 atoms): 151 to 884 s each on 16 vCPUs (AMD EPYC, Intel Xeon).", "HSE06 single point in our DFT code, 4 runs (164 atoms): 485 to 964 s each on 16 vCPUs (AMD EPYC, Intel Xeon)."]}